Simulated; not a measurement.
{"formula": "C11H20N2O4", "space_group": "P-1", "property": "band gap under pressure", "method": {"name": "r²SCAN+rVV10, from cells of slightly less and more volume with the shape and atoms relaxed, at 0 K", "program": "dft", "known_error": "In our tests of r²SCAN on nine mostly stiff crystals without moments, the gap's dE/d ln V was on average 1.0 eV from the measured one and its dE/dP 7 meV per GPa, though a soft crystal's error per GPa can be many times that."}, "notes": ["Its molecules, chains or layers are only weakly bound to one another, so the modulus, and any slope per GPa, is rough.", "The remaining notes are on the crystal's structure and ground state.", "In a crystal of molecules, the gap in r²SCAN+rVV10 was typically 35 to 45% narrower than by G₀W₀ in our tests."], "values": {"gap_slope_with_pressure_meV_per_GPa": 203, "gap_slope_with_log_volume_eV": -2.98, "least_direct_gap_slope_with_log_volume_eV": -3.27, "hydrostatic_bulk_modulus_GPa": 14.7}, "structure": {"cell": {"a": 6.747, "b": 7.396, "c": 12.007, "alpha": 100.71, "beta": 104.65, "gamma": 105.07}, "sites": [["C", "2i", 0.0041, 0.4233, 0.1855], ["C", "2i", 0.2081, 0.2274, 0.132], ["C", "2i", 0.2081, 0.2466, 0.4683], ["C", "2i", 0.2998, 0.7634, 0.1685], ["C", "2i", 0.2982, 0.2661, 0.6785], ["C", "2i", 0.3229, 0.5539, 0.6081], ["C", "2i", 0.3382, 0.5663, 0.1455], ["C", "2i", 0.353, 0.0758, 0.6682], ["C", "2i", 0.3739, 0.0972, 0.8675], ["C", "2i", 0.403, 0.8857, 0.299], ["C", "2i", 0.4145, 0.3879, 0.8097], ["H", "2i", 0.0083, 0.5608, 0.2391], ["H", "2i", 0.0733, 0.693, 0.7801], ["H", "2i", 0.0377, 0.2278, 0.461], ["H", "2i", 0.0955, 0.6018, 0.9078], ["H", "2i", 0.106, 0.1863, 0.0376], ["H", "2i", 0.1287, 0.7493, 0.1352], ["H", "2i", 0.136, 0.1218, 0.1751], ["H", "2i", 0.1228, 0.2296, 0.6657], ["H", "2i", 0.1577, 0.544, 0.6089], ["H", "2i", 0.2272, 0.1038, 0.4466], ["H", "2i", 0.2481, 0.3224, 0.403], ["H", "2i", 0.2726, 0.9749, 0.5796], ["H", "2i", 0.2888, 0.5102, 0.0475], ["H", "2i", 0.3091, 0.0188, 0.9256], ["H", "2i", 0.3512, 0.6159, 0.5359], ["H", "2i", 0.3664, 0.2164, 0.1329], ["H", "2i", 0.3889, 0.6985, 0.3911], ["H", "2i", 0.3727, 0.0248, 0.3053], ["H", "2i", 0.3708, 0.5194, 0.8286], ["H", "2i", 0.4379, 0.6518, 0.6917], ["O", "2i", 0.2738, 0.9799, 0.7497], ["O", "2i", 0.3178, 0.7977, 0.3791], ["O", "2i", 0.3269, 0.2722, 0.8815], ["O", "2i", 0.4022, 0.8701, 0.0971], ["N", "2i", 0.2232, 0.4214, 0.1952], ["N", "2i", 0.3516, 0.3627, 0.5883]], "relaxed_in": "r²SCAN+rVV10", "starting_structure": "a measured one from the Crystallography Open Database"}, "ground_state": {"method": "r²SCAN+rVV10", "program": "dft", "energy_above_hull_meV_per_atom": 211, "band_gap_eV": 4.84, "magnetic_order": "none"}, "notes_on_the_results": {"notes": ["With 2% less and more volume (steps of 0.02 in ln V), and the shape and atoms relaxed, the pressure changes by +0.32 and −0.26 GPa, which is a bulk modulus of 14.7 GPa. Each 1% of volume changes a by 0.40%, b by 0.25% and c by 0.30%, and the angles too.", "The r²SCAN+rVV10 gap changes by +61 meV when squeezed and by −58 meV when stretched, so dE/d ln V is −2.98 eV and dE/dP is 203.1 meV per GPa.", "The least direct gap changes by +67 meV when squeezed and by −64 meV when stretched, so its dE/d ln V is −3.27 eV and its dE/dP is 223.1 meV per GPa.", "The remaining notes are on the crystal's structure and ground state.", "Its volume ends 6% smaller than in the measured structure from which it began. The calculation leaves out thermal and zero-point expansion."]}, "run_times": {"this_property": ["r²SCAN+rVV10 relaxation in a fixed cell, 11 runs (74 atoms, 90 k-points): from 59 s (1 step) to 4.0 min (8 steps) on 16 vCPUs (Intel Xeon), summing to 24 min.", "r²SCAN+rVV10 single point with band energies, 3 runs (74 atoms): from 25 s (24 k-points, bands at 37 k-points) to 30 s (24 k-points, bands at 61 k-points) on 16 vCPUs (Intel Xeon), summing to 84 s.", "Together these used 6.8 vCPU-hours."]}}